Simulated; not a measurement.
{"formula": "Po2Se3", "space_group": "C2/m", "property": "optical response and colour of a metal", "method": {"name": "r²SCAN+rVV10", "program": "dft", "known_error": "In our tests on 21 metals, its reflectance near 633 nm missed the measured one by 4 percentage points in the median, but by 19 to 28 in copper, TiN and AuAl₂, and in an earlier test by 38 in VN."}, "notes": ["The spectrum is that of independent particles, without local fields or spin–orbit coupling. The free electrons' damping isn't calculated, but taken as 0.1 eV. The transitions between bands are smeared by 0.1 eV, and their lifetimes, which would smooth peaks and dips, are left out.", "A reflectance is a flat surface's at normal incidence, and the colour is that of its mirror reflection in daylight. They and ε are means over polarisations. The film is free-standing and has that mean ε, and the sunlight is AM1.5G. The sphere is far smaller than the wavelength, and a value for a range is a mean over photon energy.", "The lowest plasmon is taken as the first energy at which ε₁ rises through zero with an ε₂ under 2, or under 5 if that zero is sharp. The strongest peak of energy loss can lie far higher.", "The remaining notes are on the crystal's structure and ground state.", "Nearly all the compounds of Po from which the hull is built are copies of like elements' compounds, so a missing competing phase is likelier than usual."], "caution": "The crystal's structure or ground state is in some doubt; see the notes after the results.", "values": {"unscreened_plasma_energy_of_free_electrons_eV": 4.04, "least_unscreened_plasma_energy_over_polarisations_eV": 1.18, "polarisation_of_plasmon_and_onset": "in the direction in which the crystal conducts best", "lowest_plasmon_eV": 6.84, "interband_onset_eV": null, "reflectance_percent": {"450 nm": 71, "550 nm": 71, "633 nm": 69, "650 nm": 68}, "permittivity_at_633_nm": {"ε1": -6.8, "ε2": 48}, "interband_ε2": {"0.5 eV": 48, "0.75 eV": 29, "1 eV": 22, "1.25 eV": 23, "1.5 eV": 36, "2 eV": 46, "3 eV": 15, "5 eV": 1.9}, "plasmonic_quality_−ε1/ε2_at_633_nm": 0.14, "colour_CIELAB": {"L*": 87, "a*": -1, "b*": -1, "C*": 1}, "sunlight_absorbed_by_an_opaque_piece_percent": 34, "daylight_through_a_10_nm_film_percent": 10, "width_of_hyperbolic_range_eV": 0.77, "absorption_of_a_small_sphere_in_water_um2_per_um3": {"400 to 700 nm": 8.6, "700 to 1350 nm": 3.0}, "mean_interband_ε2_from_800_to_2500_nm": 28}, "structure": {"cell": {"a": 13.832, "b": 4.44, "c": 9.736, "beta": 106.28}, "sites": [["Po", "4i", 0.1007, 0, 0.4486], ["Po", "4i", 0.2931, 0, 0.8522], ["Se", "4i", 0.1215, 0, 0.9648], ["Se", "4i", 0.3042, 0, 0.3501], ["Se", "4i", 0.4676, 0, 0.7419]], "relaxed_in": "r²SCAN+rVV10", "starting_structure": "a guess, made by putting other elements into another crystal's structure, with its cell estimated from like compounds, by learned potentials and a fit to DFT's volumes"}, "ground_state": {"method": "r²SCAN+rVV10", "program": "dft", "energy_above_hull_meV_per_atom": 19, "magnetic_order": "none"}, "notes_on_the_results": {"notes": ["The free electrons' plasma energy is 4.04 eV (5.9 along b, 3.5 at 32° from c and 1.2 at 16° from a). The plasmon is given for light polarised in the direction in which the crystal conducts best. That polarisation's ε₁ first rises through zero at 1.31 eV, but with an ε₂ of 19 that is too damped to count as a plasmon. The lowest zero that is sharp, or has little loss, is the plasmon at 6.84 eV.", "Up to 8 eV, the mean ε₂ of the transitions between bands has a local peak of 54 at 1.8 eV. For light polarised in the direction in which the crystal conducts best, the ε₂ of the transitions between bands is already over 1 at 0.3 eV, the lowest energy that is looked at, so no onset is given. A clear window, in which it stays under 1 just above the plasmon, is looked for only where the plasmon lies under 5 eV.", "At 633 nm, by axis, ε is −17 + 51i at 34° from a, −6.4 + 50i along b and 2.9 + 43i at 51° from c. Depending on the polarisation, the reflectance runs from 64 to 73%, a contrast of 8 points by the unrounded values.", "The absorption of a small sphere of it in water has no strong, clear peak between 0.5 and 5 eV, but rises to 217 μm² per μm³ by 5 eV. The sphere's plasmon needs ε₁ near −3.5 and a small ε₂.", "From 0.3 eV, the lowest energy that is looked at, to 1.07 eV the crystal is hyperbolic: ε₁ is negative for one polarisation and positive for another, and in both larger in size than ε₂. The loss matters least at 0.60 eV, where ε is −98 + 77i along b and 34 + 7.5i at 12° from a. Its upper end is set by the negative ε₁, and just beyond it ε is −25 + 25i along b.", "The remaining notes are on the crystal's structure and ground state.", "The crystal's relaxation moved far from the starting structure.", "The crystal's strongest bonds, judged by their lengths, formed layers before its relaxation, and now form a three-dimensional network.", "The crystal lies 19 meV per atom above another structure of this formula, one built by analogy with a form of Bi₂Se₃, in space group Pnma."]}, "run_times": {"this_property": ["r²SCAN+rVV10 single point with independent-particle optics (10 atoms, 225 k-points, 78 empty bands, k·p interpolation between the k-points): 64 min on 16 vCPUs (Intel Xeon)."]}}